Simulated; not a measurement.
{"formula": "Tl2CrBr4", "space_group": "I4/mmm", "property": "band gap", "method": {"name": "HSE06, without phonons or spin–orbit coupling", "program": "dft", "known_error": "In our tests on 44 magnetic insulators of 3d metals, HSE06 missed the measured gap, mostly an edge of absorption, by 0.7 eV on average, and was usually too wide."}, "notes": ["The least direct gap is taken within one spin.", "Spin–orbit coupling, which is left out, may narrow or close this gap.", "In our tests on 202 insulators with thallium, it took 0.15 eV off the gap in the median, and up to 1.0.", "HSE06 can hold up moments and open a false gap in a compound that is really a metal, as many with one d electron or a mixed valence are.", "HSE06 with spin–orbit coupling isn't set up here for magnets.", "Coordinates of k are in the reciprocal axes of the conventional cell.", "The remaining notes are on the crystal's structure and ground state.", "r²SCAN+U+rVV10 can choose the wrong magnetic order, or give one to a crystal that really has none."], "caution": "The crystal's structure or ground state is in some doubt; see the notes after the results.", "values": {"band_gap_eV": 0.17, "gap_type": "indirect", "valence_top_at": "zone-boundary point k = (0.5, 0.5, 0.5)", "conduction_bottom_at": "zone-boundary point k = (0, 0, 1)", "least_direct_gap_eV": 1.28, "least_direct_gap_at": "zone-boundary point k = (0.5, 0.5, 0.5)", "band_gap_with_spin_orbit_eV": null, "sizes_of_the_largest_moments_within_atomic_spheres_μB": {"Cr": 3.58}}, "structure": {"cell": {"a": 5.227, "c": 16.082}, "sites": [["Tl", "4e", 0, 0, 0.3621], ["Cr", "2a", 0, 0, 0], ["Br", "4c", 0, 0.5, 0], ["Br", "4e", 0, 0, 0.1608]], "relaxed_in": "r²SCAN+U+rVV10 (U = 1 eV on Cr)", "starting_structure": "a calculated one from the Alexandria database"}, "ground_state": {"method": "r²SCAN+U+rVV10", "program": "dft", "energy_above_hull_meV_per_atom": 36, "band_gap_eV": 0.0, "band_gap_with_spin_orbit_eV": 0.0, "magnetic_order": "ferromagnetic", "kind_of_order_is_decided_in_this_method": false}, "notes_on_the_results": {"notes": ["Both edges belong to the majority spin.", "The remaining notes are on the crystal's structure and ground state.", "The magnetic order is undecided, since the lowest states are too close to rank with confidence.", "The Cr ions lie on a symmetry axis and, by a rough count from the net moment, may have their d level partly filled, and no run started from a Jahn–Teller distortion that alternates from ion to ion. So r²SCAN+U+rVV10 could have missed a gap that needs such a distortion, or an order of the orbitals or charges.", "The crystal comes out as a metal with its U, which suits insulators: a U favours moments, and an order of charges or orbitals that would open a gap can be missed."]}, "run_times": {"this_property": ["HSE06 single point with band energies, 3 runs (7 atoms, 75 k-points, spin-polarised): from 18 s (bands at 5 k-points) to 40 s (bands at 3 k-points) on 16 vCPUs (Intel Xeon), summing to 95 s.", "PBEsol+U single point, 2 runs (7 atoms, 16 k-points, spin-polarised): 4 to 15 s each on 4 vCPUs.", "PBEsol+U search for the lowest filling of the orbitals (7 atoms, 16 k-points, spin-polarised, light settings): 15 s on 4 vCPUs (Intel Xeon).", "Together these used 28 vCPU-minutes."]}}